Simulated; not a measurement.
{"formula": "LaHfNi2Si2", "space_group": "P-3m1", "property": "optical response and colour of a metal", "method": {"name": "r²SCAN", "program": "dft", "known_error": "In our tests on 21 metals, its reflectance near 633 nm missed the measured one by 4 percentage points in the median, but by 19 to 28 in copper, TiN and AuAl₂, and in an earlier test by 38 in VN."}, "notes": ["The spectrum is that of independent particles, without local fields or spin–orbit coupling. The free electrons' damping isn't calculated, but taken as 0.1 eV. The transitions between bands are smeared by 0.1 eV, and their lifetimes, which would smooth peaks and dips, are left out.", "A reflectance is a flat surface's at normal incidence, and the colour is that of its mirror reflection in daylight. They and ε are means over polarisations. The film is free-standing and has that mean ε, and the sunlight is AM1.5G. The sphere is far smaller than the wavelength, and a value for a range is a mean over photon energy.", "r²SCAN misplaces the f levels of La, so the transitions from or to them are unreliable.", "The lowest plasmon is taken as the first energy at which ε₁ rises through zero with an ε₂ under 2, or under 5 if that zero is sharp. The strongest peak of energy loss can lie far higher. Over 8 eV ε₁ often grazes zero, so the plasmon can be many eV wide, and another zero could have counted. Its energy hasn't been tested against measurement."], "values": {"unscreened_plasma_energy_of_free_electrons_eV": 3.54, "least_unscreened_plasma_energy_over_polarisations_eV": 3.36, "polarisation_of_plasmon_and_onset": "none, as they are those of the mean ε", "lowest_plasmon_eV": 15.39, "interband_onset_eV": null, "reflectance_percent": {"450 nm": 44, "550 nm": 42, "633 nm": 45, "650 nm": 45}, "permittivity_at_633_nm": {"ε1": 5.0, "ε2": 15}, "interband_ε2": {"0.5 eV": 39, "0.75 eV": 21, "1 eV": 19, "1.25 eV": 19, "1.5 eV": 13, "2 eV": 15, "3 eV": 13, "5 eV": 9.3}, "colour_CIELAB": {"L*": 72, "a*": 2, "b*": -1, "C*": 2}, "sunlight_absorbed_by_an_opaque_piece_percent": 52, "daylight_through_a_10_nm_film_percent": 31, "width_of_hyperbolic_range_eV": 0.0, "absorption_of_a_small_sphere_in_water_um2_per_um3": {"400 to 700 nm": 14, "700 to 1350 nm": 6.8}, "mean_interband_ε2_from_800_to_2500_nm": 21}, "structure": {"cell": {"a": 4.104, "c": 7.232}, "sites": [["La", "1a", 0, 0, 0], ["Hf", "1b", 0, 0, 0.5], ["Ni", "2d", "1/3", "2/3", 0.327], ["Si", "2d", "1/3", "2/3", 0.7051]], "relaxed_in": "r²SCAN", "starting_structure": "a guess, made by putting other elements into another crystal's structure, and relaxing or resizing it with learned potentials"}, "ground_state": {"method": "r²SCAN", "program": "dft", "energy_above_hull_meV_per_atom": 4, "magnetic_order": "none"}, "notes_on_the_results": {"notes": ["The free electrons' plasma energy is 3.54 eV (3.6 across c and 3.4 along c). The mean ε₁ first rises through zero at 0.91 eV, but with an ε₂ of 20 that is too damped to count as a plasmon. The lowest zero that is sharp, or has little loss, is the plasmon at 15.39 eV.", "The mean ε₂ of the transitions between bands is already over 1 at 0.3 eV, the lowest energy that is looked at, so no onset is given. A clear window, in which it stays under 1 just above the plasmon, is looked for only where the plasmon lies under 5 eV.", "At 633 nm, depending on the polarisation, it reflects 42% across c and 49% along c, a contrast of 7 points.", "The absorption of a small sphere of it in water has no strong, clear peak between 0.5 and 5 eV, but rises to 48 μm² per μm³ by 5 eV. The sphere's plasmon needs ε₁ near −3.5 and a small ε₂.", "From 4.38 eV to 5.66 eV, ε₁ is negative for one polarisation and positive for another, and that is the widest of several such stretches. But to count as hyperbolic it has to be larger in size than ε₂ in both, and no such range is 0.05 eV wide. Within that stretch it comes nearest at 4.90 eV, where ε is 2.1 + 9.5i across c and −2.1 + 10i along c."]}, "run_times": {"this_property": ["r²SCAN single point with independent-particle optics (6 atoms, 648 k-points, 59 empty bands, k·p interpolation between the k-points): 13 min on 4 vCPUs (AMD EPYC)."]}}